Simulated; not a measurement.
{"formula": "NaSmP2S6", "space_group": "P2_1/c", "property": "an insulator's quasiparticle gap, as photoemission measures it", "method": {"name": "G₀W₀, starting from the crystal as relaxed in r²SCAN", "program": "dft", "settings": {"start": "PBE"}, "as_run": ["G₀W₀ from PBE, by the DFT code, on the structure that r²SCAN relaxed in the DFT code, with the screening's full dependence on frequency and without spin–orbit coupling or phonons."], "by_quantity": ["band gap, least direct gap: G₀W₀ from PBE"], "in_general": "One step of many-body perturbation theory corrects a starting functional's band edges for screened exchange and correlation. Excitons, phonons and spin–orbit coupling, which usually lower absorption edges, are left out. Started from r²SCAN it averaged 0.1 eV above 24 simple solids' measured gaps, and started from HSE06 0.3, scattering by 0.2. From r²SCAN, shallow filled d levels left gaps too narrow, by 1.4 eV in CuCl and 0.5 in ZnO, probably partly because our basis is incomplete. The DFT code calculates the quasiparticle levels. Our own scripts extrapolate them in plane waves and k-points, interpolate the corrections onto the crystal's denser bands, and for heavy atoms may estimate spin–orbit coupling from its effect in r²SCAN.", "caveats": ["One step of GW depends on its start. From PBE it usually leaves gaps too narrow, most with shallow filled d levels, or where it more than doubles PBE's gap.", "Our PAW files hold the 4f electrons of Sm in the core, as those of a trivalent ion, so its 4f moments and levels are left out unless a method treats that shell by name."]}, "notes": ["G₀W₀ from PBE, by the DFT code, on the structure that r²SCAN relaxed in the DFT code, with the screening's full dependence on frequency and without spin–orbit coupling or phonons.", "The 4f electrons of Sm are held in the core, so this is the gap between the other bands, and any 4f level inside it is missed. There is no harder PAW file with that core, so every run has the usual one for Sm."], "structure": {"cell": {"a": 11.722, "b": 7.356, "c": 11.123, "beta": 111.6}, "sites": [["Na", "4e", 0.1425, 0.1114, 0.3764], ["Sm", "4e", 0.3473, 0.611, 0.5898], ["P", "4e", 0.1926, 0.6147, 0.2456], ["P", "4e", 0.3243, 0.1031, 0.7484], ["S", "4e", 0.0869, 0.5056, 0.3316], ["S", "4e", 0.1215, 0.6991, 0.0607], ["S", "4e", 0.2189, 0.2037, 0.131], ["S", "4e", 0.3049, 0.6863, 0.8523], ["S", "4e", 0.4065, 0.1866, 0.9348], ["S", "4e", 0.4492, 0.5207, 0.1868]], "relaxed_in": "r²SCAN", "starting_structure": "a measured one from the Crystallography Open Database"}, "values": {"band_gap_by_G₀W₀_from_PBE_in_eV": 4.25, "least_direct_gap_by_G₀W₀_from_PBE_in_eV": 4.32, "excess_of_the_least_direct_gap_over_the_band_gap_by_G₀W₀_from_PBE_in_eV": 0.06}, "notes_on_the_results": {"notes": ["Band gap by G₀W₀: 4.25 eV, indirect, from a point near k = (0.3, 0.3, −0.36) to Γ. The least direct gap is 4.32 eV, at Γ. Here k is in the reciprocal axes of the conventional cell.", "In PBE, G₀W₀'s two edge states lie 2.80 eV apart. With bare exact exchange in place of PBE's exchange and correlation they would lie 10.2 eV apart, so screening takes back 6.0 eV. The quasiparticles' weights Z are 0.75 at the top and 0.78 at the bottom.", "Convergence: 9 k-points, with the screening and the empty bands cut off at 100 eV, give an unconverged 4.16 eV. Extrapolating the mesh, from 4 and 9 points, changes that by 0.00 eV. Extrapolating the basis, by runs with harder PAW files and cutoffs of up to 260 eV on a coarser mesh, and by a remainder that is fitted to higher cutoffs in small cells, changes it by +0.10 eV. The numerical error is about ±0.05 eV, mostly from the basis."], "on_the_method": {"caveats": ["The numerical error is about ±0.05 eV, mostly from the basis."], "uncertainty_of_the_calculation": {"band gap": "0.05 eV"}}}, "run_times": {"this_calculation": ["G₀W₀@PBE quasiparticle energies with their ground state, 3 runs (40 atoms): from 9.4 min (2 k-points, 2,311 bands, 105 eV screening cutoff) to 27 min (4 k-points, 2,157 bands, 100 eV screening cutoff) on 16 vCPUs, summing to 48 min.", "G₀W₀@PBE quasiparticle energies with their ground state, 3 runs (40 atoms): from 20 min (2 k-points, 4,424 bands, 165 eV screening cutoff) to 82 min (2 k-points, 8,621 bands, 260 eV screening cutoff) on 60 vCPUs, summing to 2.3 h.", "r²SCAN single point with band energies (40 atoms, 12 k-points, bands at 3 k-points): 12 s on 16 vCPUs (Intel Xeon).", "Together these used 153 vCPU-hours."]}}